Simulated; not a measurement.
{"formula": "TaMoS4", "space_group": "Pm", "property": "band gap and magnetic moments under pressure", "method": {"name": "r²SCAN+rVV10, from cells of slightly less and more volume with the shape and atoms relaxed, at 0 K", "program": "dft", "known_error": "In our tests of r²SCAN on nine mostly stiff crystals without moments, the gap's dE/d ln V was on average 1.0 eV from the measured one and its dE/dP 7 meV per GPa, though a soft crystal's error per GPa can be many times that, and those tests say nothing of a magnet's slopes."}, "notes": ["Its molecules, chains or layers are only weakly bound to one another, so the modulus, and any slope per GPa, is rough.", "The remaining notes are on the crystal's structure and ground state.", "The ground state's two gaps alone don't show whether spin–orbit coupling has inverted the bands.", "r²SCAN+rVV10 can choose the wrong magnetic order, or give one to a crystal that really has none."], "caution": "Some of these results are doubtful; see the notes after them.", "structure": {"cell": {"a": 5.655, "b": 3.263, "c": 6.372, "beta": 107.36}, "sites": [["Ta", "1a", 0, 0, 0], ["Mo", "1b", 0.4906, 0.5, 0.9996], ["S", "1a", 0.5739, 0, 0.7491], ["S", "1a", 0.7422, 0, 0.25], ["S", "1b", 0.0772, 0.5, 0.7425], ["S", "1b", 0.2501, 0.5, 0.2564]], "relaxed_in": "r²SCAN+rVV10", "starting_structure": "a calculated one from the Materials Project"}, "values": {"gap_slope_with_pressure_meV_per_GPa": -33.0, "gap_slope_with_log_volume_eV": 1.33, "least_direct_gap_slope_with_log_volume_eV": 0.72, "log_moment_slope_with_log_volume": 2.04, "hydrostatic_bulk_modulus_GPa": 40.2}, "ground_state": {"method": "r²SCAN+rVV10", "program": "dft", "energy_above_hull_meV_per_atom": 8, "band_gap_eV": 0.14, "band_gap_with_spin_orbit_eV": 0.08, "magnetic_order": "antiferromagnetic"}, "notes_on_the_results": {"notes": ["With 1% less and more volume (steps of 0.01 in ln V), and the shape and atoms relaxed, in the same magnetic order, the pressure changes by +0.42 and −0.38 GPa, which is a bulk modulus of 40.2 GPa. Each 1% of volume changes a by 0.12%, b by 0.12% and c by 0.71%, and the angles too.", "The r²SCAN+rVV10 gap changes by −14 meV when squeezed and by +13 meV when stretched, so dE/d ln V is 1.33 eV and dE/dP is −33.0 meV per GPa.", "The least direct gap changes by −7 meV when squeezed and by +7 meV when stretched, so its dE/d ln V is 0.72 eV and its dE/dP is −17.9 meV per GPa.", "The integral of the spin density's size, which is 0.11 μB per atom, changes by −2.09% when squeezed and by +1.99% when stretched, so d ln m/d ln V is 2.04.", "A slope of under 1 eV in the volume is within the method's error, so even its sign is unsure.", "Spin–orbit coupling may invert the bands, and these values, which leave it out, could then be far off.", "The remaining notes are on the crystal's structure and ground state.", "In r²SCAN+rVV10, a gap as narrow as this crystal's is often half the real one, or less."]}, "run_times": {"this_property": ["r²SCAN+rVV10 relaxation in a fixed cell, 7 runs (12 atoms, 180 k-points, spin-polarised): from 24 s (1 step) to 2.2 min (4 steps) on 16 vCPUs (Intel Xeon), summing to 7.8 min.", "r²SCAN+rVV10 single point with band energies, 3 runs (12 atoms, 180 k-points, bands at 153 k-points, spin-polarised): 36 to 42 s each on 16 vCPUs (Intel Xeon), summing to 1.9 min.", "Together these used 2.6 vCPU-hours."]}}